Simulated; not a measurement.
{"compound": "Zn(tmeda)(C3F5O2)(Et)", "formula": "C11H21F5N2O2Zn", "g_per_mol": 373.7, "ligands_with_charges_guessed_from_their_bond_lengths": {"tmeda": "CN(C)CCN(C)C, bound by 2 N", "C3F5O2": "O=C([O-])C(F)(F)C(F)(F)F, bound by 1 O", "Et": "C[CH2-], bound by 1 C"}, "crystal": "The start is a measured structure (at 150 K, A. L. Johnson et al., 2013, doi:10.1021/ic400420h; COD 4334765). As it's used here, it's in P2_1/c and is made of molecules, with 4 C11H21F5N2O2Zn in a primitive cell.", "method": "Plane-wave PAW DFT in VASP 6.6.1, at 520 eV, without spin–orbit coupling. rev-vdW-DF2 relaxed the crystal, with its cell and in its starting symmetry unless a mode at Γ proved clearly unstable, and the free molecule. r²SCAN-D4, r²SCAN+rVV10 and, in all but the dearest crystals, PBE0-D4 are single points on those structures. The compound is taken to stay this crystal and to evaporate whole: melting, other crystal forms, the loss of a ligand and decomposition weren't calculated, so a value doesn't show that it can be sublimed. Each molecule is in a cube that keeps it over 9 Å from its images, with a dipole correction. The crystal's k-mesh is 2×2×1 for its energies, in a primitive cell of 8.6×12.6×15.4 Å, and repeats over at least 10.5 Å for its relaxation. PBE0's exact exchange is cut off at 7 Å in both phases. No larger or smaller molecule was tried in the vapour. Its vibrations weren't calculated, so it has no vapour pressure, and the crystal's stability is untested.", "known_errors": ["In a check against measurements, rev-vdW-DF2 met our marks for enthalpies and temperatures, but missed our mark for changes between like compounds. They're mostly halides, carbonyls, cyclopentadienyls and β-diketonates, with no amide or alkoxide. Some vibrations, single points and gases' shapes were redone after its first scores.", "On 69 measured crystals the enthalpy's mean error was 13% in rev-vdW-DF2, 13% in r²SCAN-D4, 19% in r²SCAN+rVV10 and 11% in PBE0-D4, with biases of +8%, +3%, +17% and +3%. Part of that is the measurements', as two of one compound differ by 13% on average, in the 39 that have several. In rev-vdW-DF2 the change between 92 like pairs was off by 14 kJ/mol (81% of its mean size), with the right sign in 40 of the 53 changes of 10 kJ/mol or more.", "On 29, the kelvins at which a measured pressure is reached were off by 8%, 12%, 8% and 12%, in that order of methods, and the pressures by a mean 1.0, 1.6, 1.0 and 1.7 powers of ten. For the 16 metal-organics, hypothetical packings included, log10 of the calculated pressure over the measured one averaged +1.2, +1.9, +0.1 and +2.4, and 9 M(acac)3's entropies of sublimation were 12 to 20% too high, which r²SCAN+rVV10's high enthalpies offset.", "Hypothetical packings were off by 24% in 25 enthalpies and 15% in 6 temperatures, in rev-vdW-DF2. The worst temperature, ZrBr4's, was off by -44%.", "A second DFT program, our DFT code, repeated 44 early crystals' static energies on the same structures. It differed by a mean 1.5% in r²SCAN+rVV10, but was always lower in rev-vdW-DF2: by 4 to 7% for compounds with carbon, and by up to 18% for halides.", "In small crystals, 680 eV (six tested) or finer grids (five) moved the static energies by 0.6% at most. Another 3 Å on the least vacuum and the mesh's least repeat (eleven) moved them by up to 0.3%, or 2% in SbI3. A larger cell for the vibrations moved six crystals' entropies by up to 1.6%, and their lowest optical modes by up to 7%, but in 39 whose first cell had forces of over 0.04 eV/Å it moved the entropy by up to 6%, and in 17 of those a low mode by 10 to 58%. ", "For a random 30 early molecules of over 35 atoms, a longer search of the gas's shapes, from another seed, gained at most 0.6 kJ/mol (0.3% of the static energy). "], "spin": {"net_unpaired_electrons": "0", "about": "No other spin of the crystal's own molecule was calculated."}, "sublimation": [{"change": "Zn(tmeda)(C3F5O2)(Et), crystal → Zn(tmeda)(C3F5O2)(Et), gas", "static_energy_kJ_per_mol": {"rev-vdW-DF2": 127.5, "r²SCAN-D4": 118.0, "r²SCAN+rVV10": 137.3, "PBE0-D4": 107.5, "range": "29.8 kJ/mol, 24% of their mean size"}, "enthalpy_at_298_K_kJ_per_mol_guessed_as_2RT_less": {"rev-vdW-DF2": 122.6, "r²SCAN-D4": 113.0, "r²SCAN+rVV10": 132.4, "PBE0-D4": 102.6, "range": "29.8 kJ/mol, 25% of their mean size"}}], "parts_of_the_first_static_energy_kJ_per_mol": {"parting_the_rigid_molecules_in_rev-vdW-DF2": 139.1, "their_relaxing_in_the_gas_in_rev-vdW-DF2": -11.6, "the_D4_term_of_r²SCAN-D4": 58.7, "the_D4_term_of_PBE0-D4": 91.7}, "in_rev-vdW-DF2": {"mean_bonds_Å": {"measured": {"Zn–O": 2.01, "Zn–C": 1.977, "Zn–N": 2.14}, "relaxed_crystal": {"Zn–O": 2.031, "Zn–C": 1.978, "Zn–N": 2.165}, "gas": {"Zn–O": 2.0, "Zn–C": 1.97, "Zn–N": 2.225}}, "crystal": {"density_g_per_cm3": 1.581, "short_contacts_between_molecules_Å": {"C···H": 2.67, "H···H": 2.13, "O···H": 2.46, "Zn···C": 4.16}, "space_group": "P2_1/c", "hall_symbol": "-P 2ybc", "cell_Å_and_degrees": [8.622, 15.438, 12.493, 90.0, 109.282, 90.0], "fractional_sites": "Zn 0.1136 0.1866 0.0768; F 0.1845 0.4691 0.2137; F 0.1765 0.4861 0.0367; F 0.3424 0.5656 0.1722; F 0.5041 0.4420 0.0961; F 0.5158 0.4250 0.2755; O 0.4753 0.2672 0.1543; O 0.2067 0.3082 0.1101; N 0.8691 0.2200 0.0734; N 0.1495 0.1466 0.2500; C 0.3624 0.3200 0.1405; C 0.3328 0.0787 0.9930; C 0.2764 0.4846 0.1463; C 0.4147 0.4168 0.1643; C 0.8475 0.3137 0.0894; C 0.7474 0.1918 0.9649; C 0.1610 0.0510 0.2515; C 0.2991 0.1831 0.3336; C 0.8480 0.1688 0.1687; C 0.0002 0.1758 0.2739; C 0.1512 0.1007 0.9705; H 0.4028 0.1360 0.9829; H 0.3509 0.0278 0.9359; H 0.3933 0.0558 0.0806; H 0.7223 0.3268 0.0909; H 0.8685 0.3496 0.0195; H 0.9386 0.3364 0.1686; H 0.6207 0.2023 0.9651; H 0.7645 0.1226 0.9514; H 0.7646 0.2289 0.8944; H 0.2665 0.0315 0.2264; H 0.0494 0.0226 0.1911; H 0.1776 0.0254 0.3373; H 0.3142 0.1591 0.4197; H 0.2901 0.2542 0.3333; H 0.4070 0.1645 0.3105; H 0.8273 0.1008 0.1405; H 0.7375 0.1907 0.1874; H 0.0203 0.2436 0.3027; H 0.9832 0.1378 0.3445; H 0.0833 0.0414 0.9780; H 0.0938 0.1225 0.8817"}, "gas": {"Zn(tmeda)(C3F5O2)(Et)": {"search": "The learned potential OrbMol-v2 relaxed 40 shaken starts, with any groups turned, and no other isomer tried. DFT relaxed the shape that it has in the crystal's start, and the potential's lowest. The second ended lower, by 4.2 kJ/mol.", "ligand_atoms_at_bonding_distance": "Zn has 1 C and 2 N and 1 O", "dipole_D": 9.27, "structure_Å": "Zn 1.376 -0.950 -0.170; F -1.850 2.274 1.105; F -3.288 1.110 -0.084; F -3.203 3.298 -0.286; F -2.100 2.085 -2.427; F -0.576 3.118 -1.189; O -0.910 -0.253 -1.871; O 0.299 0.735 -0.218; N -0.075 -2.251 0.881; N 2.108 -0.559 1.907; C -0.603 0.693 -1.138; C 2.132 -2.055 -2.801; C -2.453 2.185 -0.109; C -1.410 2.023 -1.246; C -1.413 -1.648 1.043; C -0.194 -3.508 0.120; C 3.420 -1.214 2.051; C 2.233 0.882 2.189; C 0.568 -2.483 2.192; C 1.097 -1.182 2.786; C 2.676 -1.788 -1.389; H 1.258 -2.726 -2.784; H 2.887 -2.520 -3.460; H 1.796 -1.126 -3.286; H -1.340 -0.676 1.547; H -2.070 -2.316 1.635; H -1.853 -1.486 0.052; H -0.825 -4.244 0.656; H 0.805 -3.937 -0.042; H -0.646 -3.291 -0.857; H 4.128 -0.767 1.341; H 3.344 -2.284 1.819; H 3.813 -1.093 3.080; H 2.974 1.320 1.505; H 2.563 1.059 3.231; H 1.270 1.376 2.011; H 1.395 -3.194 2.039; H -0.143 -2.957 2.900; H 0.273 -0.463 2.908; H 1.515 -1.373 3.796; H 3.567 -1.137 -1.451; H 3.037 -2.733 -0.941"}}}, "run_times": ["r²SCAN single point on a molecule, to choose its spin, in VASP (42 atoms): 61 s on 16 vCPUs (AMD EPYC).", "rev-vdW-DF2 relaxation of a crystal and its cell in VASP (168 atoms): 2,202 s on 16 vCPUs (AMD EPYC).", "single points on a crystal, up to r²SCAN+rVV10, in VASP (168 atoms): 1,434 s on 16 vCPUs (AMD EPYC).", "single points on a crystal, up to PBE0, in VASP (168 atoms): 9,476 s on 32 vCPUs (AMD EPYC).", "rev-vdW-DF2 single point on a molecule in its crystal's shape, in VASP (42 atoms): 111 s on 16 vCPUs (AMD EPYC).", "a search of a molecule's shapes, with the learned potential OrbMol-v2 (42 atoms): 217 s on 8 vCPUs (AMD EPYC).", "rev-vdW-DF2 relaxation of a molecule in VASP, 2 runs (42 atoms): 1,571 to 1,676 s each on 16 vCPUs (AMD EPYC, Intel Xeon).", "single points on a molecule, up to r²SCAN+rVV10, in VASP (42 atoms): 712 s on 16 vCPUs (AMD EPYC).", "single points on a molecule, up to PBE0, in VASP (42 atoms): 432 s on 16 vCPUs (AMD EPYC)."]}